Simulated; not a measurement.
{"formula": "Pd7CuAu4", "space_group": "P-1", "property": "plasma frequency and Fermi velocity", "method": {"name": "r²SCAN", "program": "The DFT code and BoltzTraP2 26.3.1", "known_error": "In our tests on 28 metals, its plasma frequencies missed the measured ones by 13% in the median and were mostly too high, most of all in the magnets Fe and FeSn, at 1.7 and 2.6 times the measured."}, "notes": ["BoltzTraP2 interpolated the bands from 13796 irreducible k-points. The sums over the Fermi surface are at 300 K, without spin–orbit coupling. The plasma frequency is Drude's, unscreened. All electrons are taken to have one mean free path λ, which isn't calculated. Correlations that make electrons heavier are left out.", "These are the figures of the magnetic order that is given, and can change much with that order."], "caution": "Some of these results are doubtful; see the notes after them.", "values": {"plasma_frequency_eV": 4.06, "rms_fermi_velocity_1e5_m_per_s": 3.44, "resistivity_times_mean_free_path_1e-16_ohm_m2": 13.5, "lowest_plasma_frequency_eV": 3.55, "highest_plasma_frequency_eV": 4.58, "resistivity_times_mean_free_path_along_best_axis_1e-16_ohm_m2": 11.6, "resistivity_times_mean_free_path_along_worst_axis_1e-16_ohm_m2": 17.0, "spin_polarisation_of_current_percent": 20}, "structure": {"cell": {"a": 4.862, "b": 5.598, "c": 7.387, "alpha": 100.45, "beta": 108.94, "gamma": 90.32}, "sites": [["Pd", "1a", 0, 0, 0], ["Pd", "2i", 0.1656, 0.4176, 0.6729], ["Pd", "2i", 0.3282, 0.829, 0.326], ["Pd", "2i", 0.499, 0.7445, 0.0013], ["Cu", "1c", 0, 0.5, 0], ["Au", "2i", 0.1719, 0.9186, 0.6685], ["Au", "2i", 0.3276, 0.3364, 0.3275]], "relaxed_in": "r²SCAN", "starting_structure": "a calculated one from the Alexandria database"}, "ground_state": {"method": "r²SCAN", "program": "dft", "energy_above_hull_meV_per_atom": 18, "magnetic_order": "ferromagnetic", "kind_of_order_is_decided_in_this_method": false}, "notes_on_the_results": {"notes": ["The plasma frequency is 4.58 eV at 11° from [111], 3.98 at 10° from [1−11] and 3.55 at 12° from a, with a root mean square of 4.06.", "The resistivity times λ is 11.6 × 10⁻¹⁶ Ω m² at 7° from [111], 12.8 at 17° from [1−11] and 17.0 at 11° from a, with a harmonic mean of 13.5.", "The mean plasma frequency is 3.14 eV for the majority spin and 2.57 eV for the minority spin, which add in squares. In these sums the two spins have 0.28 and 0.55 states per eV and atom, with root-mean-square velocities of 4.59 and 2.68 × 10⁵ m/s. With one relaxation time, the current's spin polarisation is 20%, in favour of the majority spin.", "These figures aren't quite converged: between the two densest k-meshes that were used, the lowest, the middle and the highest plasma frequency differ by 0.16, 0.10 and 0.16 eV, and their root mean square by 3%.", "The remaining notes are on the crystal's structure and ground state.", "The magnetic order is undecided, since the lowest states are too close to rank with confidence. DFT often gives a metal weak moments that the real one lacks, so this one's may not be real.", "The moments vanish in a run with spin–orbit coupling, so the magnetic order that is given may exist only without it."]}, "run_times": {"this_property": ["r²SCAN single point with band energies, 64 runs (12 atoms, 540 k-points, spin-polarised): from 52 s (bands at 354 k-points) to 3.6 min (bands at 353 k-points) on 16 vCPUs, summing to 1.8 h.", "BoltzTraP2, band interpolation and Boltzmann transport, 3 runs (12 atoms, 29 bands): from 19 s (242 irreducible k-points) to 33 s (1,585 irreducible k-points) on 4 vCPUs (AMD EPYC), summing to 74 s.", "BoltzTraP2, band interpolation and Boltzmann transport, 2 runs (12 atoms, 29 bands): 77 s (4,578 irreducible k-points) and 9.3 min (13,796 irreducible k-points) on 32 vCPUs (Intel Xeon).", "Together these used 35 vCPU-hours."]}}